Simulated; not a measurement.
{"formula": "BaAg4Sb2", "space_group": "P4_2/mnm", "property": "plasma frequency and Fermi velocity", "method": {"name": "r²SCAN", "program": "The DFT code and BoltzTraP2 26.3.1", "known_error": "In our tests on 28 metals, its plasma frequencies missed the measured ones by 13% in the median and were mostly too high, most of all in the magnets Fe and FeSn, at 1.7 and 2.6 times the measured."}, "notes": ["BoltzTraP2 interpolated the bands from 165 irreducible k-points. The sums over the Fermi surface are at 300 K, without spin–orbit coupling. The plasma frequency is Drude's, unscreened. All electrons are taken to have one mean free path λ, which isn't calculated. Correlations that make electrons heavier are left out."], "structure": {"cell": {"a": 8.629, "c": 4.571}, "sites": [["Ba", "2a", 0, 0, 0], ["Ag", "8i", 0.1508, 0.5861, 0], ["Sb", "4f", 0.2815, 0.2815, 0]], "relaxed_in": "r²SCAN", "starting_structure": "a calculated one from the Alexandria database"}, "values": {"plasma_frequency_eV": 2.77, "rms_fermi_velocity_1e5_m_per_s": 5.73, "resistivity_times_mean_free_path_1e-16_ohm_m2": 38.7, "lowest_plasma_frequency_eV": 2.33, "highest_plasma_frequency_eV": 3.48, "resistivity_times_mean_free_path_along_best_axis_1e-16_ohm_m2": 25.4, "resistivity_times_mean_free_path_along_worst_axis_1e-16_ohm_m2": 52.4}, "ground_state": {"method": "r²SCAN", "program": "dft", "energy_above_hull_meV_per_atom": 46, "magnetic_order": "none"}, "notes_on_the_results": {"notes": ["The plasma frequency is 2.33 eV in the ab plane and 3.48 along c, with a root mean square of 2.77. On their own k-mesh, these sums have 0.22 states per eV and atom at the Fermi level.", "The resistivity times λ is 52.4 × 10⁻¹⁶ Ω m² in the ab plane and 25.4 along c, with a harmonic mean of 38.7.", "The remaining notes are on the crystal's structure and ground state.", "Another structure of this formula, one built by analogy with a form of SrAg₄Sb₂, in space group R-3m, lies 23 meV per atom below the crystal."]}, "run_times": {"this_property": ["r²SCAN single point with band energies, 5 runs (14 atoms, 160 k-points): from 12 s (bands at 36 k-points) to 65 s (bands at 165 k-points) on 16 vCPUs, summing to 2.7 min.", "BoltzTraP2, band interpolation and Boltzmann transport, 3 runs (14 atoms, 6 bands): from 3 s (165 irreducible k-points) to 4 s (80 irreducible k-points) on 4 vCPUs (Intel Xeon), summing to 11 s.", "Together these used 43 vCPU-minutes."]}}